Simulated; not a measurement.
{"formula": "Sr2PtO4", "space_group": "Cmce", "property": "relaxed structure and formation energy", "method": {"name": "r²SCAN", "program": "our DFT code", "known_error": "On oxides and halides in our tests, it missed measured formation enthalpies by 0.07 eV per atom and volumes by 1% on average. Its competing phases and elements may have used any of our builds. Put on one zero, their energies agreed within 0.13 meV per atom in nine of ten, but about one magnetic run in fifty ended in another state."}, "notes": ["A learned potential took the relaxation's first steps, and DFT finished it. No distortion of lower symmetry was looked for, except any that an order of spins or orbitals brings, so the crystal may be unstable against one.", "The values with spin–orbit coupling rest on a further run, with no atom moved. All the others leave it out. In our tests on six compounds, our DFT code and VASP differed by 0.01 eV per atom on average in the coupling's effect on the formation energy.", "The hull is built from a list of measured and predicted phases of these elements, in the same method. Most of those were relaxed by a learned potential and then loosely by DFT, which in a few left the potential's cell as it was.", "In our tests the cohesive energies of 22 transition metals missed by 0.4 eV per atom on average, and a compound carries its elements' errors in proportion.", "A label such as O1 counts that element's sites, in the structure's order.", "The formation energy is relative to fcc Sr (ferromagnetic in r²SCAN, unlike the real metal; the moments lower that metal by about 8 meV per Sr atom), fcc Pt and O₂ molecules."], "caution": "Some of these results are doubtful; see the notes after them.", "structure": {"cell": {"a": 5.467, "b": 12.668, "c": 5.694}, "sites": [["Sr", "8f", 0, 0.1488, 0.4884], ["Pt", "4a", 0, 0, 0], ["O", "8e", 0.25, 0.4664, 0.25], ["O", "8f", 0, 0.1606, 0.0491]], "relaxed_in": "r²SCAN", "before_relaxation": {"source": "a calculated one from the Open Quantum Materials Database", "space_group": "Cmce", "cell": {"a": 5.498, "b": 12.647, "c": 5.738}, "sites": [["Sr", "8f", 0, 0.1499, 0.4865], ["Pt", "4a", 0, 0, 0], ["O", "8e", 0.25, 0.4625, 0.25], ["O", "8f", 0, 0.1619, 0.0538]]}}, "values": {"formation_energy_eV_per_atom": -2.096, "energy_above_hull_meV_per_atom": 27, "cohesive_energy_eV_per_atom": 5.04, "band_gap_eV": 0.48, "gap_is_direct": true, "least_direct_gap_eV": 0.48, "density_g_per_cm3": 7.32, "volume_Å3_per_atom": 14.08, "magnetic_order": "none", "formation_energy_with_spin_orbit_eV_per_atom": -2.11, "band_gap_with_spin_orbit_eV": 0.48, "least_direct_gap_with_spin_orbit_eV": 0.48, "dimensions_of_bonding": 3, "is_polar": false, "nearest_neighbours_Å": {"Pt–O": 2.02, "Sr–O": 2.44}, "neighbours": {"Sr": "8 O at 2.44 to 3.01 Å [1 more O at 3.20 Å]", "Pt": "6 O (4 at 2.02 and 2 at 2.05 Å) [PtO₆ octahedron, angles 84 to 96°]", "O1": "2 Pt at 2.02 Å (156° apart) and 4 Sr (2 at 2.49 and 2 at 3.01 Å)", "O2": "1 Pt at 2.05 Å and 4 Sr (1 at 2.44, 1 at 2.51 and 2 at 2.75 Å)"}, "shortest_distances_of_other_pairs_Å": {"Sr–Pt": 3.32, "Sr–Sr": 3.75, "Pt–Pt": 3.95}, "lowest_mixture_of_other_formulas": [{"formula": "Sr4PtO6", "space_group": "R-3c", "share_of_atoms": 0.524, "formation_energy_eV_per_atom": -2.488, "structure_is_from": "the Materials Project"}, {"formula": "SrPtO3", "space_group": "Cmcm", "share_of_atoms": 0.476, "formation_energy_eV_per_atom": -1.721, "structure_is_by_analogy": true}], "energy_above_that_mixture_meV_per_atom": 27}, "notes_on_the_results": {"notes": ["With a gap as narrow as this crystal's, r²SCAN can put the wrong valley lowest, as it does in Ge.", "Through its 8 O, Sr shares faces with 3 Sr and 3 Pt, edges with 2 Sr and 1 Pt, and corners with 10 Sr and 1 Pt. Through its 6 O, Pt shares faces with 6 Sr, edges with 2 Sr, and corners with 2 Sr and 4 Pt (Pt–O–Pt 156°).", "Another structure of this formula, one built by analogy with a form of Mg₂PtO₄, in space group Imma, lies 136 meV per atom above the crystal.", "No moments survive from a start with parallel spins.", "The band gap is direct, at Γ. The conduction bands are as low at the zone-boundary point k = (0, 1, 0), to within 0.01 eV. Here k is in the reciprocal axes of the conventional cell.", "In r²SCAN, a gap as narrow as this crystal's is often half the real one, or less."]}, "run_times": {"relaxation_and_ground_state": ["The learned potential PET-MAD, first guess at the structure, which DFT may not use (14 atoms): 10 s on 4 vCPUs (Intel Xeon).", "Our DFT code, r²SCAN single point, 4 runs (14 atoms): from 10 s (72 k-points) to 27 s (288 k-points) on 4 vCPUs (AMD EPYC), summing to 73 s.", "Our DFT code, r²SCAN relaxation (14 atoms, 96 k-points, 5 steps): 8 s on 16 vCPUs (AMD EPYC).", "Our DFT code, r²SCAN single point with band energies (14 atoms, 120 k-points, bands at 127 k-points): 12 s on 16 vCPUs (AMD EPYC).", "Our DFT code, r²SCAN single point with band energies (14 atoms, 120 k-points, bands at 16 k-points): 15 s on 4 vCPUs (AMD EPYC).", "Our DFT code, r²SCAN+SOC single point with band energies (14 atoms, 72 k-points, bands at 11 k-points): 12 s on 16 vCPUs (AMD EPYC).", "Together these used 15 vCPU-minutes."]}}